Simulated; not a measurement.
{"formula": "Sc2SbSe", "space_group": "Pmmn", "property": "Bader charges", "method": {"name": "r²SCAN, with Bader's analysis of the density", "program": "our DFT code", "known_error": "In our tests on over 100 crystals, our DFT code's and VASP's mean charges of an element differed by 0.01 e in the median, and by about 0.3 e at most, in perchlorates, where our DFT code's match a calculation with all the electrons."}, "notes": ["A Bader charge is not an oxidation state: in a salt it's usually smaller, and in an alloy it also counts how the atoms share the space.", "Our own script averages the atoms' charges, and gives any maximum of the density on a bond between two like atoms of a non-metal or metalloid to those atoms.", "Electrons between the atoms, as in an electride, count as an atom's unless the density has a maximum there.", "The values leave out spin–orbit coupling."], "caution": "The crystal's structure or ground state is in some doubt; see the notes after the results.", "values": {"mean_charges_e": {"Sc": 1.55, "Sb": -1.63, "Se": -1.48}, "mean_basin_volumes_Å3": {"Sc": 12.0, "Sb": 37.8, "Se": 31.7}}, "structure": {"origin_choice": 2, "cell": {"a": 4.016, "b": 6.66, "c": 6.992}, "sites": [["Sc", "4e", 0.25, 0.0021, 0.2383], ["Sb", "2a", 0.25, 0.25, 0.5827], ["Se", "2b", 0.25, 0.75, 0.9197]], "relaxed_in": "r²SCAN", "starting_structure": "a calculated one from the Open Quantum Materials Database"}, "ground_state": {"method": "r²SCAN", "program": "our DFT code", "energy_above_hull_meV_per_atom": 33, "magnetic_order": "none"}, "notes_on_the_results": {"notes": ["The remaining notes are on the crystal's structure and ground state.", "The crystal lies 33 meV per atom above another structure of this formula, one built by analogy with a form of Sc₂SbS, in space group Pnma."]}, "run_times": {"this_property": ["Our DFT code, r²SCAN single point with Bader charges (8 atoms, 450 k-points): 25 s on 4 vCPUs (AMD EPYC)."]}}